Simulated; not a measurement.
{"formula": "HgNpCl3", "space_group": "P-1", "property": "electric field gradients and quadrupole couplings", "method": {"name": "r²SCAN+rVV10", "program": "dft", "known_error": "These runs use the DFT code's usual PAW data, as the ground state did."}, "notes": ["The gradients are for atoms at rest. Vzz is the tensor's principal value of largest size. A coupling is the size of eQVzz/h, for the isotope's tabulated quadrupole moment Q (Stone, IAEA, INDC(NDS)-0833, 2021). A site's number counts its element's sites in the structure's order.", "Spin–orbit coupling is left out, which can move the gradients at and beside Hg and Np. In our tests it moved some heavy elements' by next to nothing, and Bi's in Bi₂Se₃ by over half.", "We haven't compared a gradient at Hg with measurement, so the known error doesn't cover it.", "The gradients are those of the magnetic state, whose order, uneven filling of the orbitals or slight distortion can give a site a gradient or an asymmetry that the structure's symmetry forbids. Where it makes a site's atoms differ, the largest is given. An NQR line leaves out the hyperfine field of that order, which would split it.", "The remaining notes are on the crystal's structure and ground state.", "A partly filled 5f shell has several states in r²SCAN, and a calculation can end in one that is up to 0.1 eV per atom above the lowest, with another gap and another ranking of the magnetic orders.", "The ground state's moments on neptunium are the spins alone, without the orbital moments that spin–orbit coupling brings. The real moments on neptunium, and their order, may be quite different, or they may vanish.", "r²SCAN puts the filled 5f levels of neptunium too high and the empty ones too low, so the real gap may be much wider than r²SCAN's, as it was by 1.5 to 2 eV in our tests of three dioxides.", "With spin–orbit coupling a gap in r²SCAN+rVV10 is usually too narrow, so it needn't be nearer the real one than the gap without.", "r²SCAN+rVV10 can choose the wrong magnetic order, or give one to a crystal that really has none."], "caution": "Some of these results are doubtful; see the notes after them.", "values": {"sites": {"Hg": {"Vzz_1e21_V_per_m2": -5.45, "asymmetry": 0.89, "Vzz_axis": "at 81° to its shortest bond (to Np)", "isotope": "201Hg", "quadrupole_coupling_size_MHz": 51.0, "highest_NQR_line_MHz": 28.7}, "Np": {"Vzz_1e21_V_per_m2": null}, "Cl1": {"Vzz_1e21_V_per_m2": -2.61, "asymmetry": 0.82, "isotope": "35Cl", "quadrupole_coupling_size_MHz": 5.16, "highest_NQR_line_MHz": 2.85}, "Cl2": {"Vzz_1e21_V_per_m2": -3.8, "asymmetry": 0.74, "isotope": "35Cl", "quadrupole_coupling_size_MHz": 7.5, "highest_NQR_line_MHz": 4.08}, "Cl3": {"Vzz_1e21_V_per_m2": -3.56, "asymmetry": 0.98, "isotope": "35Cl", "quadrupole_coupling_size_MHz": 7.03, "highest_NQR_line_MHz": 4.04}}}, "structure": {"cell": {"a": 6.952, "b": 7.214, "c": 7.909, "alpha": 86.68, "beta": 124.12, "gamma": 112.12}, "sites": [["Hg", "2i", 0.2435, 0.4814, 0.0115], ["Np", "2i", 0.1497, 0.8113, 0.4644], ["Cl", "2i", 0.2315, 0.4616, 0.4992], ["Cl", "2i", 0.2319, 0.0504, 0.7727], ["Cl", "2i", 0.321, 0.0339, 0.249]], "relaxed_in": "r²SCAN+rVV10", "starting_structure": "a calculated one from the Alexandria database"}, "ground_state": {"method": "r²SCAN+rVV10", "program": "dft", "energy_above_hull_meV_per_atom": 161, "magnetic_order": "antiferromagnetic"}, "notes_on_the_results": {"notes": ["In 10²¹ V/m², Vzz comes out as +23.2 (asymmetry 0.49) at Np. That isn't given as a value, since the f shell may be partly filled, and this calculation can't be relied on for which of its orbitals are filled.", "Where the asymmetry is near 1, Vzz's sign and axis say little.", "The remaining notes are on the crystal's structure and ground state.", "The crystal's relaxation moved far from the starting structure.", "The crystal's strongest bonds, judged by their lengths, formed layers before its relaxation, and now form a three-dimensional network."]}, "run_times": {"this_property": ["r²SCAN+rVV10 single point with electric field gradients (20 atoms, 72 k-points, spin-polarised): 5.1 min on 16 vCPUs (Intel Xeon)."]}}